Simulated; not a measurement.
{"formula": "Na4Zr5O12", "space_group": "P-3m1", "property": "refractive index and optical absorption", "method": {"name": "r²SCAN by independent particles, moved to HSE06's gap, without excitons, local fields, phonons or spin–orbit coupling", "program": "dft", "known_error": "In our tests on 54 crystals with direct gaps over 1.2 eV, it missed the refractive index measured below the gap by 3% on average, while Abbe numbers were about a quarter too high, and absorption near the edge was often only half the measured."}, "notes": ["The onsets share the error of HSE06's gap. In our tests on 150 semiconductors to which it gave 1 to 4 eV, HSE06 missed the measured gap by 0.3 eV on average, and was up to about 1 eV too narrow in ionic ones.", "The remaining notes are on the crystal's structure and ground state.", "The gap in r²SCAN is typically 20 to 30% too narrow, by our tests."], "values": {"refractive_index_at_long_wavelengths": 1.87, "electronic_permittivity": 3.51, "refractive_index_at_589_nm": 1.91, "refractive_index_at_589_nm_by_polarisation": {"across c": 1.9, "along c": 1.92}, "birefringence_at_long_wavelengths": 0.014, "birefringence_at_589_nm": 0.015, "abbe_number": 35, "onset_of_direct_absorption_at_1_per_μm_eV": 4.96, "onset_above_band_gap_eV": 0.96, "onset_of_direct_absorption_at_10_per_μm_eV": 5.93, "direct_absorption_at_589_nm_per_μm": 0, "efficiency_of_an_ideal_solar_cell_0.5_μm_thick_by_direct_absorption_percent": 0.0}, "structure": {"cell": {"a": 5.751, "c": 10.46}, "sites": [["Na", "2c", 0, 0, 0.2895], ["Na", "2d", "1/3", "2/3", 0.0817], ["Zr", "1a", 0, 0, 0], ["Zr", "2d", "1/3", "2/3", 0.4738], ["Zr", "2d", "1/3", "2/3", 0.7782], ["O", "6i", 0.165, 0.835, 0.8783], ["O", "6i", 0.4899, 0.5101, 0.6232]], "relaxed_in": "r²SCAN", "starting_structure": "a guess, made by putting other elements into another crystal's structure, and relaxing or resizing it with learned potentials"}, "ground_state": {"method": "r²SCAN", "program": "dft", "energy_above_hull_meV_per_atom": 91, "magnetic_order": "none"}, "notes_on_the_results": {"notes": ["Every transition is moved up by 0.95 eV, which makes the least direct gap 4.00 eV, as in HSE06. That is also its band gap.", "The transition across r²SCAN's least direct gap, at Γ, is forbidden or nearly so: its Kane energy 2|p|²/m is under 0.01 eV. The first transition at that point whose mean Kane energy is 1 eV or more lies 1.80 eV higher.", "Direct absorption that is under 1 per μm, but can still matter in a thick piece, begins at the least direct gap of 4.00 eV.", "Some polarisation reaches 1 per μm at 4.89 eV, and at 5.45 eV all of them do, a spread of 0.56 eV. By axis, it is first reached at 5.45 eV across c and 4.89 eV along c.", "Up to 11 eV, the mean ε₂, smoothed by 0.1 eV, has a peak of 6.7 at 7.7 eV."]}, "run_times": {"this_property": ["HSE06 single point with band energies (21 atoms, 36 k-points, bands at 2 k-points): 26 s on 16 vCPUs (Intel Xeon).", "r²SCAN single point with independent-particle optics (21 atoms, 75 k-points, 173 bands, k·p interpolation between the k-points): 80 s on 4 vCPUs (AMD EPYC).", "r²SCAN single point with independent-particle optics (21 atoms, 75 k-points, 1 k-point for the optics, 59 empty bands): 19 s on 4 vCPUs (AMD EPYC).", "Together these used 14 vCPU-minutes."]}}